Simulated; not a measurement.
{"formula": "Ba2MgFeO6", "space_group": "Fm-3m", "property": "orbital make-up of the electronic states", "method": {"name": "r²SCAN+U (U = 2.5 eV on Fe), with Löwdin's projections of the states", "program": "our DFT code", "known_error": "In our tests on eleven compounds of Cr to Ni, VASP's U, which acts on other orbitals than our DFT code's, gave the d states 1 to 9 points more of the valence edge, in one made the lowest empty state another band's, and moved the d states' centre up by up to 0.4 eV and the anion's p down by up to 0.6 in the five where those were compared, while another choice of orbitals often changes a share by 10 to 60% of itself."}, "notes": ["Our DFT code projects the states on free atoms' orbitals, made orthogonal by Löwdin's method, and our own script averages over energy, so counts and shares are approximate.", "A shell's centre is the mean energy of the middle 80% of its filled states, over all its element's atoms, and its marks are the means around their 10% and 90% points. Its count includes its share of the bonds, so a formally empty shell has one too.", "What a shell has below the lowest energy that is counted, as in the 2s bands of N, O and F, is left out, so its count can be short.", "Energies are from the Fermi level, and states are counted down to −12 eV, or −17 for Ba 5p. A shell may have gaps between its marks, so its centre is a mean and needn't be a level. Weight in a distant band can pull a mark far out, and the centre too.", "The U lowers the filled states of the shell that it acts on and raises the empty ones, so these figures depend on its size.", "Densities of states are of both spins, and are converged to about 5%, except beside narrow peaks and in dips. Those at the Fermi level are averaged over about 0.1 eV, so beside a steep edge they take in its tail.", "The rest of the states lies in shells that aren't named, such as most elements' outer s, or in no orbital, as between the atoms. Most metals' empty p shells aren't projected on, so their neighbours' counts and shares take in part of that weight.", "The empty d shell of Ba is projected on for the shares, and not for the counts.", "The d shell of Ba is wide enough to take in part of the neighbours' states, so its weight at the Fermi level can be too high.", "These states are calculated without spin–orbit coupling, which would split Ba 5p.", "The remaining notes are on the crystal's structure and ground state.", "r²SCAN+U can choose the wrong magnetic order, or give one to a crystal that really has none."], "caution": "The crystal's structure or ground state is in some doubt; see the notes after the results.", "values": {"filled_shells": {"Ba 5p": {"electrons_per_atom": 5.9, "centre_eV": -9.93, "lower_mark_eV": -10.3, "upper_mark_eV": -8.2}, "Fe 3d": {"electrons_per_atom": 5.6, "centre_eV": -5.21, "lower_mark_eV": -6.4, "upper_mark_eV": -2.2}, "O 2p": {"electrons_per_atom": 5.1, "centre_eV": -1.96, "lower_mark_eV": -4.7, "upper_mark_eV": -0.5}}, "states_at_the_fermi_level_per_eV_per_atom": 0.45, "mean_states_per_eV_per_atom_in_ranges_from_the_fermi_level": {"−1.5 to 0 eV": 1.06, "−0.3 to 0 eV": 0.55, "0 to 0.3 eV": 0.31, "0 to 1.5 eV": 0.11}, "shares_at_the_fermi_level_percent": {"O 2p": 95, "Ba 5d": 2, "Fe 3d": 1, "the rest": 3}, "states_at_the_fermi_level_per_eV_per_atom_of_its_element": {"Ba 5d": 0.038, "Fe 3d": 0.035, "O 2p": 0.71}}, "structure": {"cell": {"a": 7.975}, "sites": [["Ba", "8c", 0.25, 0.25, 0.25], ["Mg", "4a", 0, 0, 0], ["Fe", "4b", 0.5, 0.5, 0.5], ["O", "24e", 0.2655, 0, 0]], "relaxed_in": "r²SCAN+U (U = 2.5 eV on Fe)", "starting_structure": "a calculated one from the Alexandria database"}, "ground_state": {"method": "r²SCAN+U", "program": "our DFT code", "energy_above_hull_meV_per_atom": 100, "magnetic_order": "ferromagnetic"}, "notes_on_the_results": {"notes": ["Within 1.5 eV of the Fermi level the density of states, per eV and atom and averaged over about 0.1 eV, is highest (1.71) at −1.35 eV. It stays above half of that from −1.53 to −1.12 eV, which reaches beyond those 1.5 eV. Unaveraged, it is under 0.002, as in a gap or a very light band, from about +0.38 to +0.68 eV.", "The remaining notes are on the crystal's structure and ground state.", "The Fe ions lie on a symmetry axis and, by a rough count from the net moment, may have their d level partly filled. Uniform strains that split it led to no clearly lower state, but no run started from a Jahn–Teller distortion that alternates from ion to ion. So r²SCAN+U could have missed a gap that needs such a distortion, or an order of the orbitals or charges.", "The electrons with a U may settle in several states, and this is the lowest that a search found in this cell.", "The crystal comes out as a metal with its U, which suits insulators: a U favours moments, and an order of charges or orbitals that would open a gap can be missed."]}, "run_times": {"this_property": ["Our DFT code, r²SCAN+U single point with density of states, 2 runs (10 atoms, 8×8×8 k-mesh, 14×14×14 k-mesh for the density of states, spin-polarised): 18 to 19 s each on 16 vCPUs (AMD EPYC).", "Of these, the runs added for the analysis of the shells (methods run: r²SCAN+U) used 5.1 vCPU-minutes.", "Of these, the runs added for the analysis of the Fermi level (methods run: r²SCAN+U) used 4.8 vCPU-minutes.", "A calculation may also rest on runs that weren't added for it."]}}